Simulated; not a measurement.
{"formula": "ZrRh", "space_group": "Cmcm", "property": "surface energy and work function", "of": {"face": "(0 1 0)", "termination": "Rh, with Zr at 0.10 Å beneath it as cut"}, "method": {"name": "r²SCAN on a slab", "program": "dft", "known_error": "In our r²SCAN tests, work functions were 0.2 eV too low on average and up to 0.7 (37 faces of 16 crystals), and five elements' mean surface energies within 21% of measurement; compounds' are untested."}, "notes": ["The surface stress is rough: in our test on one face of a metal, it went from 0.8 to 1.9 N/m with the mesh and the thickness.", "The cut breaks 27.2 Zr–Rh (2.88 Å), 13.6 Rh–Rh (3.11 Å) and 13.6 Zr–Zr (3.26 Å) bonds per nm², for the two new faces together.", "The slab is bare and stoichiometric. A learned potential (PET-OMat) chose its cut and starting positions, from which r²SCAN relaxed it. A reconstruction may have been missed, and no other thickness was tried."], "values": {"surface_energy_J_per_m2": 1.67, "work_function_eV": 3.9, "tensile_surface_stress_averaged_over_directions_N_per_m": 2.9, "outer_atoms_move_out_from_slab_middle_A": {"Rh": -0.37}}, "structure": {"cell": {"a": 3.387, "b": 19.689, "c": 4.335}, "sites": [["Zr", "4c", 0, 0.0617, 0.25], ["Zr", "4c", 0, 0.8049, 0.25], ["Rh", "4c", 0, 0.4434, 0.25], ["Rh", "4c", 0, 0.6683, 0.25]], "relaxed_in": "r²SCAN", "starting_structure": "a calculated one from the Materials Project", "slab": {"atoms": 16, "thickness_A": 19.7, "surface_cell": {"a": 3.39, "b": 4.34, "gamma": 90.0}}}, "ground_state": {"method": "r²SCAN", "program": "dft", "energy_above_hull_meV_per_atom": 0, "magnetic_order": "none"}, "notes_on_the_results": {"notes": ["Another cut of this face gives 1.76 J/m²."]}, "run_times": {"this_property": ["The learned potential PET-OMat, first guess at the structure, which DFT may not use (8 atoms): 9 s on 4 vCPUs (AMD EPYC).", "The learned potential PET-OMat, screening and relaxations of candidate slabs, 3 runs (at most 112 atoms): from 18 s (1 face) to 2.2 min (14 faces) on 16 vCPUs, summing to 2.9 min.", "r²SCAN relaxation in a fixed cell, 4 runs (cell with vacuum): from 18 s (16 atoms, 99 k-points, 4 steps) to 48 s (24 atoms, 44 k-points, 6 steps) on 16 vCPUs (AMD EPYC), summing to 2.2 min.", "r²SCAN single point, 7 runs: from 18 s (8 atoms, 1,440 k-points) to 44 s (24 atoms, 80 k-points, cell with vacuum) on 16 vCPUs (AMD EPYC), summing to 3.2 min.", "Together these used 2.2 vCPU-hours.", "These runs were for 4 cuts of its faces together."]}}